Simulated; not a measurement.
{"formula": "TiCrSb", "space_group": "Pnma", "property": "magnetic ground state among collinear orders", "method": {"name": "r²SCAN", "program": "dft", "known_error": "On metals of V to Ni other than oxides and halides in our tests, it told rightly whether a magnet has a net moment or is an antiferromagnet in 82 of 96, made strong magnets' net moments 14% too large on average, and gave moments to 13 of 22 that have no magnetic order. Its competing phases and elements may have used any of our builds. Put on one zero, their energies agreed within 0.13 meV per atom in nine of ten, but about one magnetic run in fifty ended in another state."}, "notes": ["The moments are spins alone, and a site's is that within a sphere whose radius is about 0.4 of its atom's shortest bond.", "The values with spin–orbit coupling rest on a further run, with no atom moved and the spins started along c. All the others leave it out.", "r²SCAN puts the magnetic metals Cr, Fe and Co too low in energy beside many of their compounds, so one that has been made can seem unstable, most of all where that element is among its competing phases.", "Plain r²SCAN's moments in the antiferromagnetic metals that we tested were about right where the measured ones are large, but 1 to 2 μB too high where those are about 2 μB or less. Plain r²SCAN also gives moments, small or large, to many metals that have no magnetic order.", "r²SCAN's large moments on Cr made several metals' volumes over 5% too large in our tests."], "caution": "Some of these results are doubtful; see the notes after them.", "structure": {"cell": {"a": 6.694, "b": 4.008, "c": 8.18}, "sites": [["Ti", "4c", 0.0457, 0.25, 0.1861], ["Cr", "4c", 0.133, 0.25, 0.5591], ["Sb", "4c", 0.2404, 0.25, 0.8717]], "relaxed_in": "r²SCAN", "starting_structure": "a guess, made by putting other elements into a known structure and scaling its cell"}, "values": {"magnetic_order": "antiferromagnetic", "kind_of_order_is_decided_in_this_method": true, "net_moment_μB_per_formula_unit": 0.0, "site_moments_μB": {"Ti": [0.7, -0.7], "Cr": [3.19, -3.19]}, "with_spin_orbit": {"sizes_of_spin_moments_μB": {"Ti": 0.7, "Cr": 3.19}}, "without_it_on_the_same_k_points": {"sizes_of_spin_moments_μB": {"Ti": 0.69, "Cr": 3.19}}, "list_of_orders": [{"order": "the ground state's order (spins opposed in all of the Cr–Cr pairs at 2.89 Å and none at 4.54 Å)", "energy_meV_per_magnetic_atom": -125}, {"order": "spins opposed in all of the Cr–Cr pairs at 2.89 Å and half at 4.54 Å", "energy_meV_per_magnetic_atom": -33}, {"order": "spins opposed in none of the Cr–Cr pairs at 2.89 Å and half at 4.54 Å", "energy_meV_per_magnetic_atom": -12.8}, {"order": "parallel spins on Cr with Ti opposed", "energy_meV_per_magnetic_atom": 0}]}, "ground_state": {"method": "r²SCAN", "program": "dft", "energy_above_hull_meV_per_atom": 115}, "notes_on_the_results": {"notes": ["By their coarse meshes of k-points, the list's energies can be several meV off.", "Spins are opposed in all of the Cr–Cr pairs at 2.85 Å and in none at 4.01 Å. The spins form alternating (010) layers, 2.0 Å apart.", "This is the lowest state found from 18 collinear starts. The list's distances and energies, per Cr, are from rougher runs with fewer k-points, on the structure relaxed from parallel spins. With the two compared states relaxed and with the full k-points, this state lies 152 meV per Cr below the state whose large Cr spins are parallel. The list leaves out further states, from +8.8 up."]}}